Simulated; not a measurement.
{"material": "amorphous SiO₂/largely crystalline HfO₂ with an oxide layer of 50% Pm and 50% Sm, at 10.9×10¹⁴ cations/cm²", "family": "thinner and thicker dipole layers between amorphous silica and largely crystalline hafnia", "design": {"dopant": "Pm", "codopant": "Sm", "share": 50, "cations": 12}, "added_cations_1e14_per_cm2": {"Pm": 5.44, "Sm": 5.44}, "method": "Learned potentials made this structure. NEP89 quenched the two films, and PET-MAD relaxed them, and then, with every mass set to 25 u, melted the middle of the stack at 5000 K, held it at 3200 K for 4.5 ps, cooled it to 1400 K in 9 ps and then to 100 K, and relaxed it. r²SCAN in our DFT code at 500 eV (PAW, Γ point, dipole correction) then relaxed it for up to 12 steps, towards 0.12 eV/Å. Atoms tagged 0 stayed where the potentials put them, and those tagged 2 moved as one body. The undoped stacks' and crystalline oxides' values were calculated beforehand in our DFT code, with the same PAW files. A threshold shift is the vacuum step of a blank, which is the same stack with a layer of HfO₂, less this stack's. The learned potential is poor for open 4f shells, so it melted La in place of Pm, and only the DFT relaxation tells the two apart. There Pm is trivalent, with its 4f electrons held in the core, so their levels are left out of the gap. The learned potential is poor for open 4f shells, so it melted Y in place of Sm, and only the DFT relaxation tells the two apart. There Sm is trivalent, with its 4f electrons held in the core, so their levels are left out of the gap. The blank's layer has as many cations as this one. What HSE06 adds to the blank is taken from a blank with eight. No cell was tested for whether bonds still join the silica to the hafnia.", "check_against_measurements": "At this dose the method failed its check. With La, Al and Y, mean shifts from the blank were 0.37 V off, where predicting no shift gives 0.29, though the three came out in the measured order. From the stack with no layer, which wasn't the check's zero, they were 0.20 V off. The measured values were interpolated or scaled from other doses, and the other elements and quantities are unchecked at this one. No measured shift was compared for Pm. No measured shift was compared for Sm.", "limits": "There is no silicon channel, gate metal or fixed charge, and the layer was put at the interface by hand. The potentials have no explicit long-range electrostatics. PET-MAD's energies favour large dipoles more than r²SCAN's do, so it probably exaggerates differences between layers. The slab's free faces can set its gap. The melt's height is fixed by an assumed volume for each oxide, which the added thickness mostly repeats.", "note": "This is one small glass. Its step scatters from glass to glass by 0.6 to 1.2 V, depending on the layer, so only the mean of many is a prediction. A state's shares are as our DFT code divides it among the atoms, and another division would give other shares.", "caution": "Some of these results are doubtful; see the notes after them.", "zero_of_the_shifts": "The blank only adds HfO₂ to HfO₂, which should shift nothing, yet its vacuum step lies 0.41 ± 0.05 V from that of the stack with no layer, for an unknown cause. So the zero of these shifts is unsure by about that much, and those from the blank were mostly more negative than the measured ones.", "threshold_shift_of_all_cells_V": {"mean": -0.766, "standard_error": 0.071, "cells": 128, "mean_from_the_stack_with_no_layer": -0.356}, "r2SCAN": {"vacuum_step_hafnia_less_silica_eV": -1.449, "slab_gap_eV": 4.484, "highest_filled_state_shares": {"Si": 0.02, "O": 0.95, "Hf": 0.0, "Pm": 0.02, "Sm": 0.0}, "lowest_empty_state_shares": {"Si": 0.0, "O": 0.39, "Hf": 0.61, "Pm": 0.0, "Sm": 0.0}, "threshold_shift_V": -0.313, "largest_force_left_eV_per_angstrom": 0.162, "dopants": {"Pm": {"effective_coordination_number": 5.94, "oxygen_bond_angstrom": 2.403, "share_of_its_oxygens_on_Si": 0.52, "share_of_its_oxygens_on_Hf": 0.45}, "Sm": {"effective_coordination_number": 5.86, "oxygen_bond_angstrom": 2.345, "share_of_its_oxygens_on_Si": 0.22, "share_of_its_oxygens_on_Hf": 0.78}}, "Si_O_Si_bridges": 41, "oxygens_on_one_Si": 14, "O_O_bonds": 0}, "structure_from_the_learned_potentials": {"cell_angstrom": [10.5, 10.5, 30.0], "elements": "Si O O Si O O O O O O O O O O Si O O O O Si O Si O Si O O O Si O O Si O Si Si O O O O O Si O O Si Si Si Si Si O O O O O O Si Si O O O Si Si Si Si O O O O O O Si Si O O O O Hf O O Hf Hf O O Hf O O O O O Hf Hf O O Hf Hf O O Hf O O O O O Hf O O O Hf Hf Hf O O Hf O O O Hf O O O O O O O O Hf O Hf Hf Hf Hf O O O O O O O O Hf Hf Hf Hf O O O O O O O Pm Sm Sm O O O Pm Pm O Sm O Sm O Sm Sm Pm O O Pm O O O O O O Pm", "tags": "100111110011010010000000101011011001100100010100000110010011110011111001221221222221111112221121211121212221121212221122112211212111221212221111111111111111111111111111111111", "positions_angstrom": [[5.691, 5.432, 9.677], [6.033, 1.217, 6.071], [3.886, 8.082, 8.387], [3.206, 4.95, 11.465], [0.981, 1.478, 11.671], [9.748, 9.786, 11.855], [10.411, 0.277, 9.524], [7.155, 4.939, 10.115], [4.447, 2.524, 7.798], [1.002, 2.716, 5.034], [3.501, 5.455, 12.958], [9.215, 4.281, 11.776], [8.086, 0.843, 7.757], [1.227, 7.807, 9.346], [3.244, 1.565, 8.327], [6.092, 9.52, 7.603], [4.546, 4.593, 10.563], [9.304, 9.105, 7.806], [6.905, 5.936, 5.799], [1.547, 9.244, 5.638], [5.449, 5.414, 8.05], [9.769, 4.477, 8.267], [0.288, 3.91, 7.166], [2.596, 6.413, 5.761], [3.772, 1.802, 12.259], [10.462, 9.365, 5.359], [8.317, 2.715, 13.824], [6.982, 0.121, 6.773], [5.642, 6.948, 10.24], [8.311, 5.198, 15.508], [2.14, 1.703, 5.649], [0.208, 6.928, 11.65], [5.689, 8.283, 11.121], [4.805, 9.402, 8.574], [7.857, 9.764, 5.705], [9.022, 3.394, 9.211], [4.713, 8.299, 12.384], [8.753, 5.523, 7.576], [1.642, 5.239, 5.163], [2.517, 2.108, 11.361], [5.622, 3.816, 5.898], [9.032, 7.354, 5.742], [8.516, 5.862, 6.012], [6.719, 5.479, 15.252], [4.952, 2.414, 6.247], [8.415, 1.161, 14.114], [9.152, 8.893, 6.17], [4.192, 6.049, 5.741], [2.104, 0.169, 5.097], [2.278, 7.878, 5.056], [9.487, 4.816, 5.152], [2.753, 1.892, 9.79], [1.817, 9.606, 11.323], [5.515, 5.344, 6.414], [2.284, 7.912, 8.138], [7.978, 10.223, 10.048], [2.138, 6.531, 7.316], [2.01, 1.713, 7.285], [8.993, 10.399, 8.775], [0.521, 10.469, 11.034], [0.861, 6.498, 10.245], [8.182, 3.737, 10.609], [3.814, 0.082, 8.165], [1.738, 9.137, 7.241], [0.149, 5.374, 9.35], [7.257, 2.56, 11.151], [5.298, 9.486, 10.11], [2.125, 3.702, 11.593], [8.143, 9.897, 11.619], [0.465, 4.179, 5.576], [3.65, 2.209, 5.299], [7.215, 8.538, 11.795], [7.272, 10.013, 24.9], [2.024, 3.002, 24.917], [2.322, 8.248, 16.388], [2.024, 10.007, 24.905], [4.468, 6.499, 24.966], [2.116, 8.242, 20.858], [5.896, 3.002, 23.425], [9.712, 3.006, 24.963], [7.272, 3.01, 24.893], [0.651, 10.008, 23.433], [9.713, 6.509, 24.957], [1.946, 2.638, 15.145], [3.607, 8.197, 14.936], [5.988, 6.469, 21.302], [6.045, 4.517, 18.979], [6.094, 0.927, 16.424], [7.085, 4.731, 20.741], [2.024, 6.509, 24.915], [4.468, 2.997, 24.961], [0.654, 3.009, 23.442], [2.072, 4.908, 20.84], [6.132, 3.05, 21.326], [10.037, 4.757, 23.148], [7.211, 8.075, 20.795], [2.06, 8.255, 22.953], [3.548, 4.138, 19.885], [0.926, 10.034, 21.257], [8.454, 6.305, 20.802], [7.308, 8.257, 22.948], [10.008, 6.702, 19.639], [10.035, 8.258, 23.142], [9.301, 6.387, 17.818], [2.063, 4.76, 22.96], [8.566, 8.258, 24.53], [3.316, 1.25, 24.538], [10.393, 2.857, 19.457], [0.784, 6.579, 21.375], [7.31, 4.765, 22.944], [2.396, 1.035, 20.87], [4.467, 10.0, 24.964], [0.99, 8.081, 19.19], [9.713, 10.008, 24.956], [8.563, 1.257, 24.527], [7.307, 1.258, 22.942], [6.175, 7.992, 19.052], [8.822, 8.533, 19.634], [10.036, 1.26, 23.143], [4.78, 1.25, 23.142], [3.401, 9.711, 20.605], [6.106, 9.533, 16.771], [4.786, 4.754, 23.151], [3.316, 8.249, 24.539], [0.613, 4.905, 19.4], [9.974, 9.611, 15.338], [8.564, 4.757, 24.53], [2.12, 1.779, 16.915], [5.898, 10.003, 23.431], [5.492, 1.14, 14.606], [1.136, 2.934, 21.189], [3.444, 3.487, 17.312], [2.06, 1.262, 22.954], [4.784, 8.251, 23.148], [6.726, 6.312, 13.817], [7.273, 6.508, 24.909], [4.145, 1.5, 20.082], [0.654, 6.508, 23.439], [5.902, 6.504, 23.436], [3.319, 4.75, 24.544], [4.72, 2.89, 18.79], [9.352, 1.142, 19.669], [3.212, 6.624, 20.504], [9.372, 9.381, 17.174], [1.973, 6.247, 16.553], [7.617, 0.314, 12.888], [7.987, 0.656, 15.581], [8.63, 3.547, 20.178], [3.201, 4.595, 15.198], [10.49, 10.02, 18.871], [10.373, 4.999, 16.514], [0.293, 4.905, 14.325], [1.504, 1.317, 19.066], [6.376, 9.947, 21.054], [4.517, 6.31, 18.61], [2.365, 7.953, 12.787], [4.09, 1.043, 17.334], [4.854, 9.958, 18.956], [5.675, 4.228, 15.094], [7.411, 1.42, 20.58], [0.313, 2.976, 17.449], [7.749, 7.955, 17.373], [0.011, 3.067, 13.244], [5.828, 2.675, 12.941], [1.359, 10.27, 16.644], [3.569, 8.41, 17.946], [5.938, 8.506, 14.44], [6.154, 6.601, 16.343], [0.852, 8.303, 14.756], [10.017, 0.805, 14.114], [8.476, 8.364, 14.83], [2.422, 6.122, 10.678], [6.371, 1.53, 18.489], [9.098, 6.336, 13.327]]}, "structure_after_r2SCAN": {"cell_angstrom": [10.5, 10.5, 30.0], "elements": "Si O O Si O O O O O O O O O O Si O O O O Si O Si O Si O O O Si O O Si O Si Si O O O O O Si O O Si Si Si Si Si O O O O O O Si Si O O O Si Si Si Si O O O O O O Si Si O O O O Hf O O Hf Hf O O Hf O O O O O Hf Hf O O Hf Hf O O Hf O O O O O Hf O O O Hf Hf Hf O O Hf O O O Hf O O O O O O O O Hf O Hf Hf Hf Hf O O O O O O O O Hf Hf Hf Hf O O O O O O O Pm Sm Sm O O O Pm Pm O Sm O Sm O Sm Sm Pm O O Pm O O O O O O Pm", "tags": "100111110011010010000000101011011001100100010100000110010011110011111001221221222221111112221121211121212221121212221122112211212111221212221111111111111111111111111111111111", "positions_angstrom": [[5.687, 5.414, 9.655], [6.033, 1.217, 6.071], [3.886, 8.082, 8.387], [3.163, 4.948, 11.405], [1.029, 1.372, 11.61], [9.792, 9.634, 11.77], [10.418, 0.266, 9.506], [7.115, 4.842, 10.071], [4.447, 2.524, 7.798], [1.002, 2.716, 5.034], [3.343, 5.491, 12.904], [9.096, 4.179, 11.723], [8.086, 0.843, 7.757], [1.172, 7.803, 9.305], [3.244, 1.565, 8.327], [6.092, 9.52, 7.603], [4.506, 4.638, 10.526], [9.304, 9.105, 7.806], [6.905, 5.936, 5.799], [1.547, 9.244, 5.638], [5.449, 5.414, 8.05], [9.769, 4.477, 8.267], [0.288, 3.91, 7.166], [2.596, 6.413, 5.761], [3.718, 1.89, 12.35], [10.462, 9.365, 5.359], [8.307, 2.515, 13.869], [6.982, 0.121, 6.773], [5.751, 6.964, 10.091], [7.997, 5.178, 15.338], [2.14, 1.703, 5.649], [0.163, 6.863, 11.62], [5.664, 8.244, 11.027], [4.805, 9.402, 8.574], [7.857, 9.764, 5.705], [9.019, 3.355, 9.157], [4.588, 8.133, 12.192], [8.753, 5.523, 7.576], [1.642, 5.239, 5.163], [2.515, 2.097, 11.353], [5.622, 3.816, 5.898], [9.032, 7.354, 5.742], [8.516, 5.862, 6.012], [6.48, 5.131, 14.733], [4.952, 2.414, 6.247], [8.495, 0.962, 14.115], [9.152, 8.893, 6.17], [4.192, 6.049, 5.741], [2.104, 0.169, 5.097], [2.278, 7.878, 5.056], [9.487, 4.816, 5.152], [2.837, 1.866, 9.814], [1.854, 9.501, 11.274], [5.515, 5.344, 6.414], [2.284, 7.912, 8.138], [7.99, 10.114, 10.006], [2.138, 6.531, 7.316], [2.01, 1.713, 7.285], [8.999, 10.393, 8.757], [0.565, 10.359, 10.976], [0.823, 6.495, 10.207], [8.118, 3.635, 10.526], [3.814, 0.082, 8.165], [1.738, 9.137, 7.241], [0.138, 5.344, 9.348], [7.232, 2.396, 10.985], [5.3, 9.522, 10.106], [2.091, 3.686, 11.509], [8.186, 9.769, 11.56], [0.465, 4.179, 5.576], [3.65, 2.209, 5.299], [7.143, 8.505, 11.784], [7.245, 9.453, 24.548], [1.997, 2.442, 24.566], [2.29, 7.873, 16.135], [1.998, 9.446, 24.553], [4.441, 5.938, 24.614], [2.136, 7.7, 20.503], [5.87, 2.442, 23.074], [9.685, 2.445, 24.612], [7.245, 2.449, 24.542], [0.625, 9.447, 23.082], [9.686, 5.949, 24.605], [1.803, 2.5, 14.926], [3.499, 8.095, 14.686], [5.94, 5.905, 20.988], [5.966, 4.048, 18.584], [6.013, 0.351, 16.113], [6.998, 4.205, 20.357], [1.997, 5.949, 24.564], [4.441, 2.436, 24.609], [0.627, 2.448, 23.091], [2.073, 4.38, 20.495], [6.074, 2.539, 20.965], [10.01, 4.196, 22.796], [7.167, 7.481, 20.423], [2.033, 7.694, 22.602], [3.5, 3.549, 19.552], [0.923, 9.488, 20.893], [8.402, 5.734, 20.476], [7.282, 7.696, 22.597], [9.977, 6.226, 19.387], [10.008, 7.698, 22.79], [9.367, 5.851, 17.562], [2.036, 4.199, 22.609], [8.54, 7.697, 24.179], [3.289, 0.689, 24.187], [10.359, 2.378, 19.164], [0.783, 6.046, 21.037], [7.283, 4.204, 22.593], [2.394, 0.513, 20.528], [4.44, 9.439, 24.612], [1.016, 7.523, 18.834], [9.686, 9.447, 24.605], [8.536, 0.697, 24.176], [7.28, 0.697, 22.59], [6.175, 7.27, 18.653], [8.865, 8.015, 19.455], [10.009, 0.7, 22.792], [4.754, 0.69, 22.79], [3.392, 9.192, 20.358], [6.064, 8.978, 16.433], [4.759, 4.193, 22.799], [3.289, 7.688, 24.188], [0.649, 4.406, 19.03], [9.898, 9.188, 15.072], [8.537, 4.196, 24.179], [2.061, 1.382, 16.593], [5.871, 9.442, 23.079], [5.534, 0.256, 14.234], [1.091, 2.416, 20.872], [3.5, 3.135, 16.962], [2.033, 0.701, 22.602], [4.757, 7.69, 22.796], [6.611, 6.037, 13.375], [7.247, 5.948, 24.558], [4.15, 0.957, 19.749], [0.628, 5.947, 23.087], [5.876, 5.943, 23.084], [3.292, 4.19, 24.192], [4.704, 2.372, 18.44], [9.409, 0.66, 19.429], [3.195, 6.074, 20.071], [9.317, 8.712, 16.841], [2.246, 5.8, 16.277], [7.742, 0.283, 12.761], [7.994, 0.379, 15.519], [8.575, 3.071, 19.758], [3.338, 4.203, 14.877], [10.492, 9.511, 18.526], [10.69, 4.572, 16.371], [0.126, 4.811, 14.161], [1.566, 0.871, 18.715], [6.306, 9.332, 20.705], [4.36, 5.74, 18.112], [2.297, 7.773, 12.67], [4.043, 0.66, 16.956], [4.899, 9.4, 18.683], [5.64, 3.738, 14.439], [7.393, 0.862, 20.239], [0.281, 2.423, 17.166], [7.678, 7.131, 16.81], [-0.03, 2.908, 13.128], [5.938, 2.045, 12.77], [1.309, 9.883, 16.343], [3.521, 7.923, 17.681], [5.76, 8.17, 14.155], [5.569, 6.032, 15.806], [0.752, 7.841, 14.555], [10.062, 0.545, 14.082], [8.343, 8.074, 14.452], [2.392, 6.131, 10.615], [6.332, 0.996, 18.144], [9.018, 6.125, 13.182]]}, "notes_on_the_results": {"known_limit": "Where our DFT code holds a lanthanide's 4f shell in the core, it uses pslibrary's PAW files with an added f projector. That projector was set by agreement with VASP, so a repeat in VASP isn't wholly independent. "}, "run_times": ["melt and quench of 2 cells with the learned potential PET-MAD, 64 runs (174 atoms): 3,325 to 5,804 s each on 4 vCPUs (AMD EPYC, Intel Xeon).", "r²SCAN relaxation in our DFT code, 128 runs (174 atoms): 193 to 1,130 s each on 16 vCPUs (AMD EPYC, Intel Xeon).", "HSE06 single point in our DFT code, 4 runs (174 atoms): 570 to 1,102 s each on 16 vCPUs (AMD EPYC, Intel Xeon)."]}